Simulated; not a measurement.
{"formula": "TiPt", "space_group": "Pnma", "property": "electric field gradients and quadrupole couplings", "method": {"name": "r²SCAN", "program": "dft", "known_error": "These runs use's own PAW data, which differ from the ground state's."}, "notes": ["The gradients are for atoms at rest. Vzz is the tensor's principal value of largest size. A coupling is the size of eQVzz/h, for the isotope's tabulated quadrupole moment Q (Stone, IAEA, INDC(NDS)-0833, 2021).", "Spin–orbit coupling is left out, which can move the gradients at and beside Pt. In our tests it moved some heavy elements' by next to nothing, and Bi's in Bi₂Se₃ by over half.", "We haven't compared a gradient at Pt with measurement, so the known error doesn't cover it."], "caution": "Some of these results are doubtful; see the notes after them.", "structure": {"cell": {"a": 5.718, "b": 4.289, "c": 5.265}, "sites": [["Ti", "4c", 0.1667, 0.25, 0.1397], ["Pt", "4c", 0.0466, 0.25, 0.6647]], "relaxed_in": "r²SCAN", "starting_structure": "a calculated one from the Open Quantum Materials Database"}, "values": {"sites": {"Ti": {"Vzz_1e21_V_per_m2": -3.43, "asymmetry": 0.96, "isotope": "49Ti", "quadrupole_coupling_size_MHz": 20.5, "highest_NQR_line_MHz": 3.95}, "Pt": {"Vzz_1e21_V_per_m2": 20.1, "asymmetry": 0.01, "Vzz_axis": "at 89° to its shortest bond (to Ti)"}}}, "ground_state": {"method": "r²SCAN", "program": "dft", "energy_above_hull_meV_per_atom": 0, "magnetic_order": "none"}, "notes_on_the_results": {"notes": ["Among the atoms of Pt, Vzz lies along 2 different directions.", "By Löwdin's projections in the DFT code, Pt's d orbitals hold 8.90 electrons, and dxy + dx²−y² − (dxz + dyz)/2 − dz² is −0.06, with z along the axis of Vzz. These counts move charge from anions to cations, so they compare only between sites with like neighbours, and to about 0.03 electron. A positive imbalance makes Vzz more positive, but uneven p orbitals, which aren't counted, often outweigh it.", "The gradient at Pt is what is left of large parts that cancel.", "At Ti, a coarser mesh of k-points may change the gradient by up to a quarter, or by 0.04 × 10²¹ V/m² where it is small.", "Where the asymmetry is near 1, Vzz's sign and axis say little."]}, "run_times": {"this_property": ["r²SCAN single point with electric field gradients (8 atoms, 3,080 k-points): 67 s on 4 vCPUs (Intel Xeon).", "r²SCAN single point with electric field gradients on a coarser k-mesh as a check (8 atoms, 1,408 k-points): 41 s on 4 vCPUs (Intel Xeon).", "r²SCAN single point (8 atoms, 672 k-points): 44 s on 4 vCPUs (Intel Xeon).", "Together these used 10 vCPU-minutes."]}}